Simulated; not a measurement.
{"fragment": "TiCpCl3", "formula": "TiC5H5Cl3", "covered_by": "Ti*, 26 in the cell, or 19.0 a nm²", "abbreviations": {"Cp": "cyclopentadienyl, C5H5"}, "face": "γ-TiAl(110)", "about": "Part of a network of reactions for the thermal atomic layer deposition of TiAl on itself. The slab was cut from the crystal at rev-vdW-DF2's lattice (a = 2.808, c = 4.064 Å), and is 8.4 Å thick, with its lowest 57% of atoms held and Al outermost. Its indices are those of the usual four-atom cell, whose a is √2 times that one. In rev-vdW-DF2 it had the lowest surface energy, by only 1 to 3%, of 8 endings of 5 low-index faces that aren't polar, each in its smallest cell, at chemical potentials midway between those of the film's equilibria with its two neighbouring solids. In rev-vdW-DF2's tests of this slab with Cl, CO and an adatom, a finer k-mesh than the energies' moved an energy of adsorption by up to 0.02 eV (1.3%), a wider cell (where the site was the same) by 0.02 eV (1.4%), and more held layers by 0.09 eV (6.0%), where the percentages are of those energies' mean size. The film is taken to be this form of the crystal, though it may grow in another, or be amorphous. The clean slab has no moment in rev-vdW-DF2, but r²SCAN+rVV10 has a magnetic state that is 5 meV an atom lower, which isn't used.", "method": "Plane-wave PAW DFT in our DFT code. rev-vdW-DF2 made the structures and vibrations, from starts that learned potentials proposed, and r²SCAN+rVV10, optB88-vdW and RPBE are single points on those structures. optB88-vdW is close kin to rev-vdW-DF2, so their agreement shows little. RPBE has no dispersion, so it binds large fragments too weakly, to the slab and to each other. A star marks what is adsorbed. Energies are electronic, with no zero-point energy unless they say so. PET-MAD ran with D3 dispersion. The slab is Al48Ti36, with its lowest 48 atoms held, in a cell of 1.37 nm² by 30 Å, with a dipole correction. Its k-mesh is 2×2 shifted for structures and 3×3 for energies, which are extrapolated from a Gaussian smearing of 0.2 eV. Each energy had a search for lower electronic states. rev-vdW-DF2's also tested for a magnet, and the other methods have spin only where it found one. In a bond or a structure the slab's atoms are marked (s) and the layer's (l), and z is from the slab's highest atom under the layer alone. Atoms count as bonded within 1.22 times the sum of their covalent radii plus 0.1 Å, and hollows of different stacking aren't told apart. Wavenumbers are with the slab held still, so by the reduced mass the stretch of a bond to one of its atoms is too low, by up to about half where that atom is much the lighter. The layer is held still too, so the stretch of a heavy atom's bond to one of its light atoms can be several times too low. The layer serves as the surface. Its atoms stay near their places in the lowest arrangement found in which all touch the slab, and none of the slab's moves by over about 1.8 Å. Each energy is taken against that layer alone. Whatever the equation names is added to the whole layer. Whether such a layer would form, or last at a process's temperature, isn't tested here.", "the_layer_alone_in_rev-vdW-DF2": {"copies_by_their_bonds": {"Ti to 4 Al and 1 Ti": 12, "Ti to 1 Al": 10, "Ti to 2 Al": 4}, "contacts_of_bonding_length_between_copies": {"Ti–Ti": 82}}, "known_errors": ["Against 9 binding energies of H, O and small molecules on Ru, Rh and Ir, derived from measurements, the mean absolute error was 0.33 eV (29% of the mean size) in rev-vdW-DF2, 0.49 (43%) in r²SCAN+rVV10, 0.33 (29%) in optB88-vdW and 0.29 (25%) in RPBE. In rev-vdW-DF2, all of them were too strong. RPBE's error is mostly that of NH₃ and two alkanes, which it binds too weakly or not at all. In rev-vdW-DF2, 7 differences between them of over 0.2 eV (0.61 on average) were 25% off, and 100% had the right sign. So rev-vdW-DF2 missed our pass mark (0.2 eV and 25%, with differences under 50% off and 85% right in sign). Trends between faces are barely tested. No measured case had a halogen, a precursor or a large ligand, or was on Mo or a compound.", "In all 26 whole reactions that were checked against tabulated enthalpies (of metal halides, carbonyls and RuO₄), all four methods put the way from the gaseous precursor to the film too far uphill, by a mean 1.6 to 1.9 eV a molecule (47% to 57% of the mean size). Their spread doesn't show this error, and how it's shared among the steps is unknown.", "That check is of clean faces. Among spectators only two values were checked, water's binding among O on Ru and CO's barrier to burning among O on Rh (with 0.44 of a layer, against the measured 0.5), and the mean absolute error was 0.18 eV (20% of the mean size) in rev-vdW-DF2, 0.33 (37%) in r²SCAN+rVV10, 0.18 (21%) in optB88-vdW and 0.27 (30%) in RPBE. These are too few for a pass.", "A lower arrangement may exist. A fragment that is no step's reactant has seldom had such a start.", "Of 161 random states and tops on covered faces, a search twice as long from another seed found one lower by over 0.1 eV for 29 (18%), by 1.12 eV at most, and only a higher one for 25. It found one for 1 of the 2 that had none.", "In 14 random cases with no spin in the narrower cells, VASP's r²SCAN+rVV10 gave the saddles' heights over their two ends within 0.008 eV of this program's on average (1.0% of their mean size), and 0.04 eV at worst."], "search": "The learned potential PET-MAD relaxed 112 starts, and then 96 changes to the lowest. The starts brought the free molecule down onto the layer, and as that could bond its centre to the surface, 72 more were docked. Another learned potential relaxed the lowest again, with more starts. DFT relaxed 5 of the proposed structures.", "reaction": "TiCpCl3(g) → TiCpCl3*", "its_energy_eV": {"covered": {"r²SCAN+rVV10": -6.55, "optB88-vdW": -6.04, "RPBE": -4.38, "signs": "agree"}, "clean": {"rev-vdW-DF2": -0.93, "optB88-vdW": -1.08, "RPBE": -0.22}}, "rise_from_the_clean_face_eV": {"optB88-vdW": -4.96, "RPBE": -4.17, "signs": "agree"}, "in_rev-vdW-DF2": {"bonded": "Ti to 4 Ti; C to 1 Ti (×2); Cl to 1 Ti; Cl to 2 Ti (×2)", "bonded_on_the_clean_face": "Cl to 1 Al (×2)", "bonds_to_the_slab_Å": {"Ti1–Ti(l)": [2.91, 3.02, 3.02, 3.32], "C2–Ti(l)": [2.52], "C10–Ti(l)": [2.5], "Cl12–Ti(l)": [2.38], "Cl13–Ti(l)": [2.44, 2.53], "Cl14–Ti(l)": [2.43, 2.53]}, "own_bonds_Å": {"Ti1–C2": 2.34, "Ti1–C4": 2.34, "C2–C4": 1.43, "Ti1–C6": 2.37, "C4–C6": 1.41, "Ti1–C8": 2.35, "C6–C8": 1.41, "Ti1–C10": 2.34, "C2–C10": 1.44, "C8–C10": 1.43, "Ti1–Cl12": 2.54, "Ti1–Cl13": 2.61, "Ti1–Cl14": 2.62}, "bader_charge_e": "not given, as its basins were doubtful", "work_function_eV": {"the_layer_alone": 3.67, "with_it": 3.69}, "wavenumbers_cm-1": "52 70 81 85 127 135 154 171 173 177 192 205 238 244 249 314 333 354 565 575 699 714 794 804 826 836 885 981 992 1044 1056 1101 1242 1327 1353 1410 1413 2960 2982 3141 3154 3161", "structure_Å": "Ti1 0.00 0.00 4.61; C2 -0.73 2.04 5.49; H3 -1.40 2.81 5.08; C4 -1.14 1.00 6.39; H5 -2.16 0.72 6.61; C6 0.02 0.40 6.94; H7 0.04 -0.43 7.63; C8 1.15 1.03 6.37; H9 2.19 0.78 6.57; C10 0.70 2.06 5.48; H11 1.34 2.85 5.06; Cl12 0.01 -2.43 5.31; Cl13 2.49 -0.67 4.17; Cl14 -2.50 -0.68 4.19; Ti(l) 0.00 2.50 3.12; Ti(l) -1.77 0.57 2.24; Ti(l) 1.75 0.59 2.22; Ti(l) -0.01 -2.89 2.98; Ti(l) 2.41 -2.28 2.22; Ti(l) -2.44 -2.28 2.22"}, "notes": ["TiCpCl3* is bound differently on the clean face (Cl to 1 Al (×2)), so the two faces' values are of unlike states."], "doubts": ["Some of these results are doubtful; see the notes after them."], "notes_on_the_results": {"doubts": ["TiCpCl3* moves distant atoms of the slab or the layer by up to 0.7 Å, so its energy may include a change of the face itself.", "In rev-vdW-DF2 4 of 5 starts of TiCpCl3* didn't stay as they were. The lowest of those became TiCpCl* + 2 Cl*, 1.72 eV below the given state, which may be short-lived.", "On PET-MAD 87 of 112 starts of TiCpCl3* broke up, so it may split as it lands. Its state is only the lowest that stayed whole.", "TiCpCl3* on the clean face has a moment, but r²SCAN+rVV10 would make the whole slab a magnet. So that method ran without spin, and its energy includes rev-vdW-DF2's change with spin, of -0.10 eV.", "TiCpCl3* on the clean face has a moment in RPBE that differs from rev-vdW-DF2's by over 2 μB, so that energy may include the slab's own magnetism."]}, "run_times": ["a search for a fragment's layers with the learned potential PET-MAD (112 atoms): 2,841 s on 16 vCPUs (AMD EPYC).", "anneals by molecular dynamics, and relaxations with a learned potential, and not DFT (110 atoms): 113 s on one shared H100.", "relaxations with a learned potential, and not DFT, 2 runs (110 to 124 atoms): 1 to 32 s each on one shared H100.", "rev-vdW-DF2 relaxation of a slab in our DFT code, 7 runs (110 to 124 atoms): 293 to 4,408 s each on 16 vCPUs (AMD EPYC, Intel Xeon).", "rev-vdW-DF2 single point on a slab in our DFT code, with a search for lower electronic states, 4 runs (110 to 124 atoms): 38 to 1,158 s each on 16 vCPUs (AMD EPYC, Intel Xeon).", "a search for a fragment's poses with the learned potential PET-MAD (124 atoms): 2,460 s on 16 vCPUs (AMD EPYC).", "r²SCAN+rVV10 single point on a slab in our DFT code, with a search for lower electronic states, 2 runs (110 to 124 atoms): 283 to 706 s each on 16 vCPUs (AMD EPYC, Intel Xeon).", "optB88-vdW single point on a slab in our DFT code, with a search for lower electronic states, 2 runs (110 to 124 atoms): 100 to 175 s each on 16 vCPUs (AMD EPYC, Intel Xeon).", "RPBE single point on a slab in our DFT code, with a search for lower electronic states, 2 runs (110 to 124 atoms): 66 to 86 s each on 16 vCPUs (AMD EPYC).", "rev-vdW-DF2 force constants of an adsorbate by finite differences in our DFT code, 3 runs (124 atoms): 551 to 1,899 s each on 16 vCPUs (AMD EPYC, Intel Xeon)."]}